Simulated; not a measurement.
{"formula": "Ba2Pd2In", "space_group": "C2/c", "property": "orbital make-up of the electronic states", "method": {"name": "r²SCAN, with Löwdin's projections of the states", "program": "our DFT code", "known_error": "In our tests on 61 crystals, our DFT code and VASP agreed within 0.05 eV on a centre and 1 point on a share nine times in ten, but another choice of orbitals often changes a share by 10 to 60% of itself, and typically moves a centre by 0.1 eV, or by 0.3 for an early metal's d and 0.7 for a metal's p."}, "notes": ["Our DFT code projects the states on free atoms' orbitals, made orthogonal by Löwdin's method, and our own script averages over energy, so counts and shares are approximate.", "A shell's centre is the mean energy of the middle 80% of its filled states, over all its element's atoms, and its marks are the means around their 10% and 90% points. Its count includes its share of the bonds, so a formally empty shell has one too.", "Energies are from the Fermi level, and states are counted down to −12 eV, or −17 for Ba 5p, In 5s and In 5p. A shell may have gaps between its marks, so its centre is a mean and needn't be a level. Weight in a distant band can pull a mark far out, and the centre too.", "Densities of states are of both spins, and are converged to about 5%, except beside narrow peaks and in dips. Those at the Fermi level are averaged over about 0.1 eV, so beside a steep edge they take in its tail.", "The rest of the states lies in shells that aren't named, such as most elements' outer s, or in no orbital, as between the atoms. Most metals' empty p shells aren't projected on, so their neighbours' counts and shares take in part of that weight.", "The empty d shell of Ba is projected on for the shares, and not for the counts.", "The d shell of Ba is wide enough to take in part of the neighbours' states, so its weight at the Fermi level can be too high.", "These states are calculated without spin–orbit coupling, which would split Ba 5p and In 5p."], "structure": {"cell": {"a": 10.87, "b": 6.345, "c": 8.444, "beta": 103.81}, "sites": [["Ba", "8f", 0.1468, 0.1415, 0.1448], ["Pd", "8f", 0.1344, 0.3637, 0.5033], ["In", "4e", 0, 0.6246, 0.25]], "relaxed_in": "r²SCAN", "starting_structure": "a calculated one, made by putting other elements into a structure from the Materials Project or the Crystallography Open Database and relaxing it with the learned potential PET-OMat"}, "values": {"filled_shells": {"Ba 5p": {"electrons_per_atom": 6.0, "centre_eV": -13.96, "lower_mark_eV": -14.4, "upper_mark_eV": -13.6}, "Pd 4d": {"electrons_per_atom": 9.5, "centre_eV": -2.76, "lower_mark_eV": -3.4, "upper_mark_eV": -2.0}, "In 5s": {"electrons_per_atom": 1.5, "centre_eV": -5.41, "lower_mark_eV": -6.3, "upper_mark_eV": -1.4}, "In 5p": {"electrons_per_atom": 2.6, "centre_eV": -1.81, "lower_mark_eV": -5.2, "upper_mark_eV": -0.2}}, "states_at_the_fermi_level_per_eV_per_atom": 0.31, "mean_states_per_eV_per_atom_in_ranges_from_the_fermi_level": {"−1.5 to 0 eV": 0.44, "−0.3 to 0 eV": 0.5, "0 to 0.3 eV": 0.45, "0 to 1.5 eV": 0.69}, "shares_at_the_fermi_level_percent": {"Ba 5d": 39, "In 5p": 29, "Pd 4d": 17, "In 5s": 2, "the rest": 13}, "states_at_the_fermi_level_per_eV_per_atom_of_its_element": {"Ba 5d": 0.31, "Pd 4d": 0.13, "In 5s": 0.028, "In 5p": 0.46}}, "ground_state": {"method": "r²SCAN", "program": "our DFT code", "energy_above_hull_meV_per_atom": 0, "magnetic_order": "none"}, "notes_on_the_results": {"notes": ["Within 1.5 eV of the Fermi level the density of states, per eV and atom and averaged over about 0.1 eV, is highest (1.03) at +1.30 eV. Within 1.5 eV of the Fermi level it is lowest (0.29) at −1.00 eV."]}, "run_times": {"this_property": ["Our DFT code, r²SCAN single point with density of states, 2 runs (10 atoms, 245 k-points, 1,152-point k-mesh for the density of states): 46 to 59 s each on 16 vCPUs (AMD EPYC).", "Of these, the runs added for the analysis of the shells (methods run: r²SCAN) used 16 vCPU-minutes.", "Of these, the runs added for the analysis of the Fermi level (methods run: r²SCAN) used 12 vCPU-minutes.", "A calculation may also rest on runs that weren't added for it."]}}